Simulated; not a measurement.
{"series": "ZrCl4* + H* → ZrCl3* + HCl*, on the clean faces of conductors", "what_changes": "the face", "about": "These values are gathered from the members' own records, and the series may have further members that aren't given here. A pair of members is compared in the methods that have both. The methods disagree on it if two put it in opposite orders, each by more than any stated margin, and it's otherwise too close to tell if one is within that margin. Signs are counted likewise. A percentage is null where the mean size is within the margin. Agreement between methods doesn't show that they're right.", "quantities": [{"quantity": "the reaction's energy, in eV", "methods_and_checks": ["Plane-wave PAW DFT. rev-vdW-DF2 made the structures and vibrations, from starts that learned potentials proposed, and r²SCAN+rVV10, optB88-vdW and RPBE are single points on those structures. optB88-vdW is close kin to rev-vdW-DF2, so their agreement shows little, and RPBE has no dispersion, so it binds large fragments too weakly. A star marks what is adsorbed. Each fragment is alone in its cell on a clean face, where a film that grows is crowded and rough. Energies are electronic, with no zero-point energy unless they say so. Against 9 binding energies of H, O and small molecules on Ru, Rh and Ir, derived from measurements, the mean absolute error was 0.33 eV (29% of the mean size) in rev-vdW-DF2, 0.49 (43%) in r²SCAN+rVV10, 0.33 (29%) in optB88-vdW and 0.29 (25%) in RPBE. In rev-vdW-DF2, all of them were too strong. RPBE's error is mostly that of NH₃ and two alkanes, which it binds too weakly or not at all. In rev-vdW-DF2, 7 differences between them of over 0.2 eV (0.61 on average) were 25% off, and 100% had the right sign. So rev-vdW-DF2 missed our pass mark (0.2 eV and 25%, with differences under 50% off and 85% right in sign). Trends between faces are barely tested. No measured case had a halogen, a precursor or a large ligand, or was on Mo or a compound. In all 26 whole reactions that were checked against tabulated enthalpies (of metal halides, carbonyls and RuO₄), all four methods put the way from the gaseous precursor to the film too far uphill, by a mean 1.6 to 1.9 eV a molecule (47% to 57% of the mean size). Their spread doesn't show this error, and how it's shared among the steps is unknown."], "members": [{"member": "D0₂₃-ZrAl₃(110)", "rev-vdW-DF2": 2.32, "r²SCAN+rVV10": 2.53, "optB88-vdW": 2.37, "RPBE": 2.01}, {"member": "ZrSi₂(021)", "rev-vdW-DF2": 1.33, "r²SCAN+rVV10": 1.4, "optB88-vdW": 1.36, "RPBE": 1.1}], "agreement": {"margin": 0.05, "all methods but RPBE": {"on_each_member's_sign": {"agree": 2, "disagree": 0}, "on_each_pair's_order": {"agree": 1, "disagree": 0}}, "all methods": {"on_each_member's_sign": {"agree": 2, "disagree": 0}, "on_each_pair's_order": {"agree": 1, "disagree": 0}}, "r²SCAN+rVV10 against rev-vdW-DF2": {"on_each_member's_sign": {"agree": 2, "disagree": 0}, "on_each_pair's_order": {"agree": 1, "disagree": 0}, "mean_difference": 0.14, "mean_absolute_difference_as_percent_of_the_mean_size": 7.7, "mean_absolute_difference_in_changes_between_members_as_percent_of_their_mean_size": 14.1}, "optB88-vdW against rev-vdW-DF2": {"on_each_member's_sign": {"agree": 2, "disagree": 0}, "on_each_pair's_order": {"agree": 1, "disagree": 0}, "mean_difference": 0.04, "mean_absolute_difference_as_percent_of_the_mean_size": 2.2, "mean_absolute_difference_in_changes_between_members_as_percent_of_their_mean_size": 2.0}, "RPBE against rev-vdW-DF2": {"on_each_member's_sign": {"agree": 2, "disagree": 0}, "on_each_pair's_order": {"agree": 1, "disagree": 0}, "mean_difference": -0.27, "mean_absolute_difference_as_percent_of_the_mean_size": 14.8, "mean_absolute_difference_in_changes_between_members_as_percent_of_their_mean_size": 8.1}}}, {"quantity": "the barrier, as the rise from the reactants to the highest of them, the top and the products, in eV", "methods_and_checks": ["Plane-wave PAW DFT. rev-vdW-DF2 made the structures and vibrations, from starts that learned potentials proposed, and r²SCAN+rVV10, optB88-vdW and RPBE are single points on those structures. optB88-vdW is close kin to rev-vdW-DF2, so their agreement shows little, and RPBE has no dispersion, so it binds large fragments too weakly. A star marks what is adsorbed. Each fragment is alone in its cell on a clean face, where a film that grows is crowded and rough. Energies are electronic, with no zero-point energy unless they say so. Against 15 barriers of small molecules on Ru, Rh, Ir and NiAl, derived from measurements (three are those of functionals that match molecular beams, one of them RPBE), the mean absolute error was 0.41 eV (46% of the mean size) in rev-vdW-DF2, 0.50 (55%) in r²SCAN+rVV10, 0.35 (39%) in optB88-vdW and 0.16 (18%) in RPBE. On average rev-vdW-DF2 put the 7 from the gas 0.56 eV (77%) too low, the 5 splittings on the surface 0.29 eV (31%) too low and the 3 recombinations 0.28 eV (22%) too high. In rev-vdW-DF2, 29 differences between them of over 0.2 eV (0.87 on average) were 58% off, and 86% had the right sign. So rev-vdW-DF2 missed our pass mark (0.2 eV and 25%, with differences under 50% off and 85% right in sign). RPBE met it. Trends between faces are barely tested. No measured case had a halogen, a precursor or a large ligand, or was on Mo or a silicide. In all 26 whole reactions that were checked against tabulated enthalpies (of metal halides, carbonyls and RuO₄), all four methods put the way from the gaseous precursor to the film too far uphill, by a mean 1.6 to 1.9 eV a molecule (47% to 57% of the mean size). Their spread doesn't show this error, and how it's shared among the steps is unknown."], "members": [{"member": "D0₂₃-ZrAl₃(110)", "rev-vdW-DF2": 2.47, "r²SCAN+rVV10": 2.69, "optB88-vdW": 2.55, "RPBE": 2.3}, {"member": "ZrSi₂(021)", "note": "The saddle's mode hardly changes the reacting Zr–Cl or Cl–H distance, so it's mainly another motion, such as a turn, a slide or an approach to the slab.", "rev-vdW-DF2": 1.51, "r²SCAN+rVV10": 1.54, "optB88-vdW": 1.51, "RPBE": 1.26}], "agreement": {"margin": 0.05, "all methods but RPBE": {"on_each_member's_sign": {"agree": 2, "disagree": 0}, "on_each_pair's_order": {"agree": 1, "disagree": 0}}, "all methods": {"on_each_member's_sign": {"agree": 2, "disagree": 0}, "on_each_pair's_order": {"agree": 1, "disagree": 0}}, "r²SCAN+rVV10 against rev-vdW-DF2": {"on_each_member's_sign": {"agree": 2, "disagree": 0}, "on_each_pair's_order": {"agree": 1, "disagree": 0}, "mean_difference": 0.125, "mean_absolute_difference_as_percent_of_the_mean_size": 6.3, "mean_absolute_difference_in_changes_between_members_as_percent_of_their_mean_size": 19.8}, "optB88-vdW against rev-vdW-DF2": {"on_each_member's_sign": {"agree": 2, "disagree": 0}, "on_each_pair's_order": {"agree": 1, "disagree": 0}, "mean_difference": 0.04, "mean_absolute_difference_as_percent_of_the_mean_size": 2.0, "mean_absolute_difference_in_changes_between_members_as_percent_of_their_mean_size": 8.3}, "RPBE against rev-vdW-DF2": {"on_each_member's_sign": {"agree": 2, "disagree": 0}, "on_each_pair's_order": {"agree": 1, "disagree": 0}, "mean_difference": -0.21, "mean_absolute_difference_as_percent_of_the_mean_size": 10.6, "mean_absolute_difference_in_changes_between_members_as_percent_of_their_mean_size": 8.3}}}]}